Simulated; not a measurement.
{"formula": "Sc4NiIr2Zn", "space_group": "R-3m", "property": "relaxed structure and formation energy", "method": {"name": "r²SCAN", "program": "dft", "known_error": "On alloys and other crystals with few anions or none in our tests, it missed measured formation enthalpies by 0.05 eV per atom and volumes by 1.5% on average. Its competing phases and elements may have used any of our builds. Put on one zero, their energies agreed within 0.13 meV per atom in nine of ten, but about one magnetic run in fifty ended in another state."}, "notes": ["A learned potential took the relaxation's first steps, and DFT finished it. No distortion of lower symmetry was looked for, except any that an order of spins or orbitals brings, so the crystal may be unstable against one.", "The values with spin–orbit coupling rest on a further run, with no atom moved. All the others leave it out.", "The hull is built from a list of measured and predicted phases of these elements, in the same method. Most of those were relaxed by a learned potential and then loosely by DFT, which in a few left the potential's cell as it was.", "In our tests the cohesive energies of 22 transition metals missed by 0.4 eV per atom on average, and a compound carries its elements' errors in proportion.", "The states at the Fermi level are averaged over about 0.1 eV.", "A label such as Sc1 counts that element's sites, in the structure's order.", "The formation energy is relative to hcp Sc (ferromagnetic in r²SCAN, unlike the real metal; the moments lower that metal by about 40 meV per Sc atom), ferromagnetic fcc Ni, fcc Ir and hcp Zn.", "Our list of phases has no other structure of this formula, so none was compared."], "values": {"formation_energy_eV_per_atom": -0.803, "energy_above_hull_meV_per_atom": 5, "cohesive_energy_eV_per_atom": 5.36, "band_gap_eV": 0.0, "states_at_fermi_level_per_eV_per_atom": 0.59, "unenhanced_sommerfeld_coefficient_mJ_per_K2_per_mol_of_atoms": 1.38, "density_g_per_cm3": 8.53, "volume_Å3_per_atom": 16.75, "magnetic_order": "none", "formation_energy_with_spin_orbit_eV_per_atom": -0.796, "band_gap_with_spin_orbit_eV": 0.0, "states_at_fermi_level_with_spin_orbit_per_eV_per_atom": 0.57, "dimensions_of_bonding": 3, "is_polar": false, "nearest_neighbours_Å": {"Sc–Ni": 2.73, "Sc–Ir": 2.75, "Sc–Zn": 2.81}, "neighbours": {"Sc1": "1 Ni at 2.73 Å, 4 Ir (3 at 2.77 and 1 at 2.84 Å), 3 Zn at 2.81 Å and 6 Sc (3 at 3.22 and 3 at 3.29 Å)", "Sc2": "4 Ir (1 at 2.75 and 3 at 2.81 Å), 3 Ni at 2.77 Å, 1 Zn at 2.85 Å and 6 Sc (3 at 3.16 and 3 at 3.22 Å)", "Ni": "8 Sc (2 at 2.73 and 6 at 2.77 Å) and 6 Ir at 3.23 Å", "Ir": "8 Sc at 2.75 to 2.84 Å, 3 Zn at 3.22 Å and 3 Ni at 3.23 Å", "Zn": "8 Sc (6 at 2.81 and 2 at 2.85 Å) and 6 Ir at 3.22 Å"}, "lowest_mixture_of_other_formulas": [{"formula": "Sc2NiIr", "space_group": "Fm-3m", "share_of_atoms": 0.5, "formation_energy_eV_per_atom": -0.826, "structure_is_from": "the Materials Project"}, {"formula": "Sc4Ir3Zn", "space_group": "R-3m", "share_of_atoms": 0.286, "formation_energy_eV_per_atom": -0.968, "structure_is_by_analogy": true}, {"formula": "Sc6IrZn5", "space_group": "Cmmm", "share_of_atoms": 0.214, "formation_energy_eV_per_atom": -0.55, "structure_is_from": "Alexandria"}], "energy_above_that_mixture_meV_per_atom": 5}, "structure": {"cell": {"a": 4.558, "c": 22.341}, "sites": [["Sc", "6c", 0, 0, 0.1223], ["Sc", "6c", 0, 0, 0.3726], ["Ni", "3a", 0, 0, 0], ["Ir", "6c", 0, 0, 0.2494], ["Zn", "3b", 0, 0, 0.5]], "relaxed_in": "r²SCAN", "before_relaxation": {"source": "a calculated one from the Alexandria database", "space_group": "R-3m", "cell": {"a": 4.588, "c": 22.492}, "sites": [["Sc", "6c", 0, 0, 0.1222], ["Sc", "6c", 0, 0, 0.3726], ["Ni", "3a", 0, 0, 0], ["Ir", "6c", 0, 0, 0.2494], ["Zn", "3b", 0, 0, 0.5]]}}, "notes_on_the_results": {"notes": ["The relaxed crystal is itself among the listed phases, one from Alexandria.", "No lower state came from starting with parallel or opposed spins."]}, "run_times": {"relaxation_and_ground_state": ["The learned potential PET-OMat, first guess at the structure, which DFT may not use (8 atoms): 8 s on 4 vCPUs (Intel Xeon).", "r²SCAN single point, 7 runs: from 8 s (8 atoms, 256 k-points, light settings) to 29 s (16 atoms, 128 k-points, spin-polarised, light settings) on 4 vCPUs (AMD EPYC), summing to 2.2 min.", "r²SCAN single point, 2 runs (16 atoms, 128 k-points, spin-polarised, light settings): 16 to 18 s each on 16 vCPUs (AMD EPYC).", "r²SCAN relaxation (8 atoms, 256 k-points, 5 steps): 19 s on 4 vCPUs (AMD EPYC).", "r²SCAN single point with band energies (8 atoms, 392 k-points, bands at 180 k-points): 9 s on 16 vCPUs (AMD EPYC).", "r²SCAN single point with density of states (8 atoms, 196 k-points, 1,568-point k-mesh for the density of states): 15 s on 4 vCPUs (AMD EPYC).", "r²SCAN+SOC single point with density of states (8 atoms, 196 k-points, 1,568-point k-mesh for the density of states): 20 s on 16 vCPUs (AMD EPYC).", "Together these used 28 vCPU-minutes."]}}